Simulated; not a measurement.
{"formula": "CsHoZnTe3", "space_group": "Cmcm", "property": "the gap in a hybrid whose share of exact exchange follows the crystal's screening", "method": {"name": "a dielectric-dependent hybrid, starting from the crystal as relaxed in r²SCAN+rVV10", "program": "dft", "run_in": "DD-r²SCANH", "in_general": "DD-r²SCANH is r²SCAN with a share 1/ε∞ of exact exchange at every range. Elements beyond Ni bring spin–orbit coupling, except beside some lanthanides. Zero-point motion, narrowing wide gaps by up to 1 eV, is omitted. Allowing for both, over 39 solids (Riemelmoser et al., 2026, Nat. Commun. 17, 8323) its mean error was 0.1 eV for gaps under 4.5 eV and 0.4 above. HSE06 rivals it only below 2 eV. The DFT code gives the permittivity and the levels, and our own scripts find the band edges among them.", "caveats": ["This hybrid has no fitted number, but its authors chose r²SCAN as its base by agreement with measured band gaps, and this crystal may have been among those compared.", "Our PAW files hold the 4f electrons of Ho in the core, as those of a trivalent ion, so its 4f moments and levels are left out unless a method treats that shell by name."]}, "notes": ["The 4f electrons of Ho are held in the core, so this is the gap between the other bands, and any 4f level inside it is missed. The hybrid's stated error wasn't measured on such crystals.", "The DFT code can't include spin–orbit coupling with that core, and with Te present the coupling may narrow the gap, by anything from next to nothing to some tenths of an eV or more."], "structure": {"cell": {"a": 4.364, "b": 16.744, "c": 11.568}, "sites": [["Cs", "4c", 0, 0.2554, 0.25], ["Ho", "4a", 0, 0, 0], ["Zn", "4c", 0, 0.5402, 0.25], ["Te", "4c", 0, 0.9419, 0.25], ["Te", "8f", 0, 0.3775, 0.5562]], "relaxed_in": "r²SCAN+rVV10", "starting_structure": "a measured one from the Crystallography Open Database"}, "values": {"band_gap_by_DD-r²SCANH_in_eV": 2.53, "excess_of_the_least_direct_gap_over_the_band_gap_by_DD-r²SCANH_in_eV": 0.02, "electronic_permittivity_by_r²SCAN": 6.11}, "notes_on_the_results": {"notes": ["The DFT code calculated the crystal as relaxed in r²SCAN+rVV10, with no atom moved, in the dielectric-dependent hybrid DD-r²SCANH, which here is r²SCAN with 16.4% exact exchange at every range.", "That share is the inverse of the electronic permittivity, which by perturbation theory in r²SCAN is 6.11, the mean of the principal values 4.80, 6.76 and 6.78.", "Band gap in DD-r²SCANH, without spin–orbit coupling: 2.53 eV, indirect, from Γ to the zone-boundary point k = (0, 1, 0). The least direct gap is 2.55 eV, at Γ. Here k is in the reciprocal axes of the conventional cell."]}, "run_times": {"this_calculation": ["r²SCAN DFPT permittivity and Born charges with their ground state (12 atoms, 48 k-points, 768-point k-mesh for the field's response in a reduced basis): 4.5 min on 16 vCPUs (AMD EPYC).", "r²SCAN-based global hybrid single point with band energies (12 atoms, 24 k-points, bands at 3 k-points): 5.2 min on 16 vCPUs (Intel Xeon).", "Together these used 2.6 vCPU-hours."]}}